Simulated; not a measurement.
{"step": "IrF2* + H* → IrF* + HF*", "face": "IrSi(011)", "about": "Part of a network of reactions for the thermal atomic layer deposition of IrSi on itself. The slab was cut from the crystal at rev-vdW-DF2's lattice (a = 5.556, b = 3.295, c = 6.265 Å), and is 7.4 Å thick, with its lowest 50% of atoms held and Si outermost. In rev-vdW-DF2 it had the lowest surface energy, by only 1 to 3%, of 38 endings of 9 low-index faces that aren't polar, each in its smallest cell, at chemical potentials midway between those of the film's equilibria with its two neighbouring solids. In rev-vdW-DF2's tests of this slab with Cl, CO and an adatom, a finer k-mesh than the energies' moved an energy of adsorption by up to 0.03 eV (1.6%), and more held layers by 0.07 eV (4.1%), where the percentages are of those energies' mean size.", "method": "Plane-wave PAW DFT in our DFT code. rev-vdW-DF2 made the structures and vibrations, from starts that learned potentials proposed, and r²SCAN+rVV10, optB88-vdW and RPBE are single points on those structures. optB88-vdW is close kin to rev-vdW-DF2, so their agreement shows little. RPBE has no dispersion, so it binds large fragments too weakly, to the slab and to each other. A star marks what is adsorbed. Energies are electronic, with no zero-point energy unless they say so. PET-MAD ran with D3 dispersion. The slab is Ir48Si48, with its lowest 48 atoms held, in a cell of 1.57 nm² by 22.5 Å, with a dipole correction. Its k-mesh is 2×2 shifted for structures and 2×2 shifted for energies, which are extrapolated from a Gaussian smearing of 0.2 eV. Each energy had a search for lower electronic states. rev-vdW-DF2's also tested for a magnet, and the other methods have spin only where it found one. In a bond or a structure the slab's atoms are marked (s) and the layer's (l), and z is from the slab's highest atom under the layer alone. Atoms count as bonded within 1.22 times the sum of their covalent radii plus 0.1 Å, and hollows of different stacking aren't told apart. Wavenumbers are with the slab held still, so by the reduced mass the stretch of a bond to one of its atoms is too low, by up to about half where that atom is much the lighter. The layer is held still too, so the stretch of a heavy atom's bond to one of its light atoms can be several times too low. The layer's copies are spectators, and whatever the equation names is added to them. Every structure has that same count, which stay whole on the slab but are arranged anew, and its energy is taken against the layer alone, as its own search arranged it, which needn't be the lowest way. What is added can squeeze the spectators into the rest of a small cell, which can cost more than on a wide face at this coverage. Only a metal atom that is added, bare or in a complex, may bond to spectators, and not if one of its ligands is their like. Any other bond to one counts as another species, and so as another step. Whether such a layer would form, or last at a process's temperature, isn't tested here. Each reactant and product is at its lowest found, in a cell of its own with the whole layer.", "the_layer_alone_in_rev-vdW-DF2": {"copies_by_their_bonds": {"F to 1 Si": 14, "F to 1 Ir and 1 Si": 2}, "it_rebuilds_the_face": "It moves atoms of the slab by up to about 1.5 Å."}, "search": "The learned potential PET-MAD began 36 scans and 80 guesses with the bonds half made, tried tops in 96 further arrangements of the spectators, and refined the lowest. Another search began from a low pose of IrF2* that DFT had relaxed. DFT tried only the lowest few paths, and a lower one may exist. Moves between sites, of the spectators too, are taken to be faster than the step.", "known_errors": ["Against 15 barriers of small molecules on Ru, Rh, Ir and NiAl, derived from measurements (three are those of functionals that match molecular beams, one of them RPBE), the mean absolute error was 0.41 eV (46% of the mean size) in rev-vdW-DF2, 0.50 (55%) in r²SCAN+rVV10, 0.35 (39%) in optB88-vdW and 0.16 (18%) in RPBE. On average rev-vdW-DF2 put the 7 from the gas 0.56 eV (77%) too low, the 5 splittings on the surface 0.29 eV (31%) too low and the 3 recombinations 0.28 eV (22%) too high. In rev-vdW-DF2, 29 differences between them of over 0.2 eV (0.87 on average) were 58% off, and 86% had the right sign. So rev-vdW-DF2 missed our pass mark (0.2 eV and 25%, with differences under 50% off and 85% right in sign). RPBE met it. Trends between faces are barely tested. No measured case had a halogen, a precursor or a large ligand, or was on Mo or a silicide.", "In all 26 whole reactions that were checked against tabulated enthalpies (of metal halides, carbonyls and RuO₄), all four methods put the way from the gaseous precursor to the film too far uphill, by a mean 1.6 to 1.9 eV a molecule (47% to 57% of the mean size). Their spread doesn't show this error, and how it's shared among the steps is unknown.", "That check is of clean faces. Among spectators only two values were checked, water's binding among O on Ru and CO's barrier to burning among O on Rh (with 0.44 of a layer, against the measured 0.5), and the mean absolute error was 0.18 eV (20% of the mean size) in rev-vdW-DF2, 0.33 (37%) in r²SCAN+rVV10, 0.18 (21%) in optB88-vdW and 0.27 (30%) in RPBE. These are too few for a pass.", "A lower arrangement may exist. A fragment that is no step's reactant has seldom had such a start.", "Of 161 random states and tops on covered faces, a search twice as long from another seed found one lower by over 0.1 eV for 29 (18%), by 1.12 eV at most, and only a higher one for 25. It found one for 1 of the 2 that had none.", "In 14 random cases with no spin in the narrower cells, VASP's r²SCAN+rVV10 gave the saddles' heights over their two ends within 0.008 eV of this program's on average (1.0% of their mean size), and 0.04 eV at worst."], "outcome": "The top is a saddle that was converged on DFT's forces, with a negative curvature along its mode. DFT relaxations from its two sides gave the structures before and after it. Those could stop at 0.05 eV/Å, so either may be a shelf and no true minimum.", "top_above_the_reactants_eV": {"clean": {"r²SCAN+rVV10": 0.32, "optB88-vdW": 0.07, "RPBE": 0.19}}, "top_above_the_products_eV": {"clean": {"r²SCAN+rVV10": 0.34, "optB88-vdW": 0.58, "RPBE": 0.48}}, "reaction_energy_eV": {"clean": {"rev-vdW-DF2": -0.39, "r²SCAN+rVV10": -0.03, "optB88-vdW": -0.5, "RPBE": -0.28}}, "rise_of_the_top_from_the_clean_face_eV": {"r²SCAN+rVV10": 0.92, "optB88-vdW": 1.36, "RPBE": 1.96, "signs": "agree"}, "rates": {"about": "By transition-state theory, at kT/h over the highest in free energy of the top and the two sides, with no tunnelling, diffusion or count of equivalent paths. Where two fragments meet, a constant is per site, and is to be multiplied by both coverages. The adsorbate's atoms vibrate harmonically on a rigid slab, with imaginary modes and those under 50 cm⁻¹ raised to that, which understates the entropy of what is loosely bound. They leave out the layer's own vibrations and the entropy of its arrangements.", "°C": [200, 300, 400]}, "in_rev-vdW-DF2": {"apart": {"IrF2*": "Ir to 4 Ir and 2 Si; F to 1 Si", "H*": "H to 1 Ir", "IrF*": "Ir to 2 Ir and 2 Si", "HF*": "no bond to the slab"}, "along_the_path": {"before": {"eV_against_the_top_on_the_structures_mesh": -0.02, "parting_Ir1–F2_Å": 1.98, "forming_F2–H4_Å": 1.79, "bonded": "Ir to 4 Ir and 2 Si; H to 1 Ir"}, "top": {"eV_against_the_top_on_the_structures_mesh": 0.0, "parting_Ir1–F2_Å": 2.05, "forming_F2–H4_Å": 1.46, "bonded": "Ir to 4 Ir and 2 Si; H to 1 Ir"}, "after": {"eV_against_the_top_on_the_structures_mesh": -0.62, "parting_Ir1–F2_Å": 2.68, "forming_F2–H4_Å": 0.95, "bonded": "Ir to 4 Ir and 2 Si"}}, "at_the_top": {"bonds_to_the_slab_Å": {"Ir1–Si(s)": [2.35, 2.39], "Ir1–Ir(s)": [2.7, 2.74, 2.8, 2.91], "H4–Ir(s)": [1.68]}, "own_bonds_Å": {"Ir1–F2": 2.05, "Ir1–F3": 1.92}, "bader_charge_e": -0.82, "bader_charges_e": {"Ir1": 0.02, "F2": -0.55, "F3": -0.51, "H4": 0.23}, "work_function_eV": {"the_layer_alone": 6.97, "with_it": 7.32}, "wavenumbers_cm-1": "275i 95 103 126 144 152 220 355 575 615 664 1473", "to_the_nearest_spectators_Å": ["H4–F(l) 2.32", "F3–F(l) 2.70", "F3–F(l) 2.84"], "structure_Å": "Ir1 0.00 0.00 -0.15; F2 0.04 1.57 1.17; F3 -0.75 -0.91 1.36; H4 -0.32 2.40 0.03; Si(s) -0.15 0.02 -2.54; Ir(s) 1.88 1.28 -1.79; Ir(s) -2.49 -0.23 -1.63; Ir(s) -0.52 -2.18 -1.65; Ir(s) -0.80 2.20 -1.56; Si(s) 1.82 -1.46 -0.39; F(l) -0.79 4.52 0.84; F(l) -3.08 -2.25 1.06; F(l) -0.20 -3.67 0.96"}}, "notes": ["On the clean face, the Ir–F distance is already 2.65 Å in the minimum before the saddle, which is past what counts as a bond. ", "Where a top lies below the reactants or the products, the barrier is only the rise to the higher of those."], "doubts": ["Some of these results are doubtful; see the notes after them."], "notes_on_the_results": {"doubts": ["IrF2*, with the layer, moves an atom of the slab by about 1.96 Å, so it doesn't simply lie on the face as that was cut.", "In rev-vdW-DF2 2 of 3 starts of IrF2* didn't stay as they were. The lowest of those moved an atom of the surface by 2.5 Å, 1.03 eV below the given state, which may be short-lived.", "In rev-vdW-DF2 3 of 6 starts of IrF2* on the clean face didn't stay as they were. The lowest of those became IrF* + F*, 2.02 eV below the given state, which may be short-lived.", "H*, with the layer, moves an atom of the slab by about 1.88 Å, so it doesn't simply lie on the face as that was cut.", "In rev-vdW-DF2 2 of 4 starts of H* didn't stay as they were. The lowest of those moved an atom of the surface by 2.2 Å, 0.05 eV above the given state.", "IrF*, with the layer, moves an atom of the slab by about 1.99 Å, so it doesn't simply lie on the face as that was cut.", "HF*, with the layer, moves an atom of the slab by about 2.08 Å, so it doesn't simply lie on the face as that was cut.", "In rev-vdW-DF2 3 of 5 starts of HF* didn't stay as they were. The lowest of those moved an atom of the surface by 2.3 Å, 0.16 eV below the given state, which may be short-lived.", "The top, with the layer, moves an atom of the slab by about 1.73 Å, so it doesn't simply lie on the face as that was cut."]}, "run_times": ["a search for a fragment's layers with the learned potential PET-MAD (120 atoms): 2,787 s on 16 vCPUs (AMD EPYC).", "anneals by molecular dynamics, and relaxations with a learned potential, and not DFT (112 atoms): 114 s on one shared H100.", "relaxations with a learned potential, and not DFT (112 atoms): 2 s on one shared H100.", "rev-vdW-DF2 relaxation of a slab in our DFT code, 5 runs (112 atoms): 133 to 254 s each on 16 vCPUs (AMD EPYC, Intel Xeon).", "rev-vdW-DF2 single point on a slab in our DFT code, with a search for lower electronic states, 3 runs (112 to 116 atoms): 37 to 353 s each on 16 vCPUs (AMD EPYC).", "a search for a fragment's poses with the learned potential PET-MAD (99 atoms): 464 s on 16 vCPUs (Intel Xeon).", "a search for a step's saddles with the learned potential PET-MAD, 3 runs (100 to 116 atoms): 1,682 to 4,186 s each on 16 vCPUs (AMD EPYC, Intel Xeon).", "a search for a fragment's poses among spectators with the learned potential PET-MAD (115 atoms): 1,209 s on 16 vCPUs (AMD EPYC).", "rev-vdW-DF2 search for a saddle and its ends in our DFT code, with the learned potential PET-MAD choosing the steps, 2 runs (116 atoms): 1,937 to 2,481 s each on 16 vCPUs (Intel Xeon).", "r²SCAN+rVV10 single point on a slab in our DFT code, with a search for lower electronic states, 2 runs (112 to 116 atoms): 203 to 233 s each on 16 vCPUs (AMD EPYC).", "optB88-vdW single point on a slab in our DFT code, with a search for lower electronic states, 2 runs (112 to 116 atoms): 49 to 53 s each on 16 vCPUs (AMD EPYC).", "RPBE single point on a slab in our DFT code, with a search for lower electronic states, 2 runs (112 to 116 atoms): 30 to 35 s each on 16 vCPUs (AMD EPYC, Intel Xeon).", "rev-vdW-DF2 force constants of an adsorbate by finite differences in our DFT code (116 atoms): 766 s on 16 vCPUs (Intel Xeon)."]}